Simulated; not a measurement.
{"formula": "HfPt", "space_group": "Cmcm", "property": "relaxed structure and ground state", "method": {"name": "PBE0", "program": "dft", "in_general": "The crystal is relaxed with density functional theory in a plane-wave PAW code, using PBE0, a hybrid functional with a quarter of exact exchange, with spin. DFT starts from a learned potential's guess (PET-MAD or PET-OMat) where that lies near the starting structure, and from the starting structure too where the guess goes far. A few collinear magnetic orders are tried wherever a moment survives, and the relaxation keeps the starting symmetry unless such an order lowers it. All this is at 0 K, for perfectly ordered crystals, without zero-point energy, spin–orbit coupling, a Hubbard U or long-range dispersion forces. Here r²SCAN relaxes each crystal first and searches its magnetic orders. PBE0 then relaxes it again on a coarser k-mesh, and its energy is corrected to the usual mesh by the change that r²SCAN shows between the two. In HSE06, where we tested it, that leaves an error of about 2 meV per atom in an insulator, and up to 20 in a metal. Where both functionals give a crystal no moments and a gap of over 0.15 eV, and r²SCAN shows that the coarser mesh displaces its structure, that is corrected in the same way."}, "notes": ["PBE0 began from r²SCAN's result, and ran on a coarser k-mesh. Its energy is corrected to the usual mesh by the change that r²SCAN shows between the two, which in a metal leaves it uncertain by 5 to 20 meV per atom."], "structure": {"cell": {"a": 3.333, "b": 10.379, "c": 4.312}, "sites": [["Hf", "4c", 0, 0.1421, 0.25], ["Pt", "4c", 0, 0.4087, 0.25]], "relaxed_in": "PBE0", "starting_structure": "a calculated one from the Materials Project", "before_relaxation": {"space_group": "Cmcm", "cell": {"a": 3.37, "b": 10.32, "c": 4.263}, "sites": [["Hf", "4c", 0, 0.1423, 0.25], ["Pt", "4c", 0, 0.4069, 0.25]]}}, "values": {"volume_Å3_per_atom": 18.65, "density_g_per_cm3": 16.63, "formation_energy_eV_per_atom": -1.269, "band_gap_eV": 0.0, "magnetic_order": "none"}, "notes_on_the_results": {"notes": ["Relaxed HfPt: space group Cmcm, 4 atoms in the primitive cell, 18.65 Å³ per atom, 16.63 g/cm³", "Neighbours: Hf has 7 Pt (1 at 2.77, 4 at 2.78 and 2 at 2.94 Å) and 6 Hf (2 at 3.33 and 4 at 3.53 Å). Pt has 7 Hf (1 at 2.77, 4 at 2.78 and 2 at 2.94 Å) and 2 Pt at 2.87 Å.", "Formation energy: −1.269 eV per atom, from hcp Hf (space group P6_3/mmc) and fcc Pt (space group Fm-3m, ferromagnetic in the lowest state that our search found in PBE0, unlike the real metal).", "Magnetism: no moments. No lower state with moments came from a search in r²SCAN, or from a start with high spins in PBE0.", "r²SCAN had relaxed the crystal to 18.66 Å³ per atom.", "Band gap (PBE0): none, so it is a metal."]}, "run_times": {"this_calculation": ["r²SCAN single point, 6 runs (4 atoms): from 8 s (324 k-points) to 30 s (3,000 k-points) on 4 vCPUs (Intel Xeon), summing to 84 s.", "r²SCAN relaxation (4 atoms, 540 k-points, 5 steps): 4 s on one H100 GPU.", "r²SCAN relaxation (4 atoms, 3,000 k-points, 5 steps): 12 s on 16 vCPUs (AMD EPYC).", "PBE0 single point, 3 runs (4 atoms, 324 k-points): from 86 s to 22 min (spin-polarised) on 16 vCPUs, summing to 26 min.", "PBE0 relaxation (4 atoms, 324 k-points, 6 steps): 5.5 min on 16 vCPUs (AMD EPYC).", "Together these used 8.6 vCPU-hours and 4 s of an H100."]}}